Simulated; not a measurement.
{"formula": "Sr2NiUO6", "space_group": "P2_1/c", "property": "electronic permittivity and Born charges", "method": {"name": "HSE06 perturbation theory, with the ions held, on the structure from r²SCAN+U (U = 2.4 eV on Ni and 1 eV on uranium), in its magnetic order", "program": "dft", "known_error": "In our tests of HSE06 on 15 magnetic insulators, beside four in which it gave no value or didn't finish, the electronic permittivity was typically 6% from the measured one, and no crystal's mean error was much over 10%, except in two compounds of Eu, whose values were 20 and 51% too high."}, "notes": ["The indices and the reflectance, at normal incidence, hold well below the gap and above the vibrations, and the polarisability is by Clausius and Mossotti's relation. A single permittivity is a mean over directions, and the single index and the reflectance follow from the mean electronic permittivity. The principal indices are listed lowest first, and the birefringence is their spread.", "Tensors have x along a and y in the plane of a and b, and a Born tensor is that of the atom at its site's listed position, with a row for each direction of the field. An element's sites are numbered in the structure's order.", "The structure's stability wasn't tested in HSE06.", "The values leave out spin–orbit coupling.", "The remaining notes are on the crystal's structure and ground state.", "In our tests on oxides of divalent Mn or Ni, the gap in r²SCAN with a U was mostly too narrow, by up to 1.8 eV.", "With spin–orbit coupling a gap in r²SCAN+U is usually too narrow, so it needn't be nearer the real one than the gap without.", "r²SCAN+U can choose the wrong magnetic order, or give one to a crystal that really has none."], "structure": {"cell": {"a": 5.776, "b": 5.791, "c": 9.968, "beta": 125.13}, "sites": [["Sr", "4e", 0.2412, 0.0319, 0.7482], ["Ni", "2a", 0, 0, 0], ["U", "2d", 0.5, 0, 0.5], ["O", "4e", 0.1795, 0.2144, 0.4638], ["O", "4e", 0.2472, 0.7165, 0.4616], ["O", "4e", 0.322, 0.0157, 0.2504]], "relaxed_in": "r²SCAN+U (U = 2.4 eV on Ni and 1 eV on uranium)", "starting_structure": "a calculated one from the Materials Project"}, "values": {"electronic_permittivity": 4.16, "refractive_index": 2.04, "principal_refractive_indices": [2.035, 2.037, 2.05], "birefringence": 0.015, "reflectance_below_the_gap": 0.117, "electronic_polarisability_Å3_per_formula_unit": 16.7, "electronic_permittivity_tensor": [[4.19, 0, 0.02], [0, 4.15, 0], [0.02, 0, 4.15]], "born_charges_e": [{"site": "Sr", "mean": 2.53, "tensor": [[2.58, 0.12, 0.11], [0.14, 2.5, 0.02], [-0.08, 0.1, 2.5]]}, {"site": "Ni", "mean": 2.62, "tensor": [[2.61, 0.2, -0.3], [-0.19, 2.63, 0.03], [0.29, 0.08, 2.61]]}, {"site": "U", "mean": 5.63, "tensor": [[5.69, 0.16, 0.26], [-0.04, 5.54, -0.11], [-0.11, -0.08, 5.66]]}, {"site": "O1", "mean": -2.22, "tensor": [[-2.84, 1.06, -0.2], [1.11, -2.33, 0.17], [-0.21, 0.12, -1.48]]}, {"site": "O2", "mean": -2.22, "tensor": [[-2.33, -1.12, -0.24], [-1.1, -2.87, -0.32], [-0.21, -0.24, -1.47]]}, {"site": "O3", "mean": -2.21, "tensor": [[-1.56, 0.02, 0.34], [0.07, -1.4, 0.12], [0.41, 0.13, -3.68]]}]}, "ground_state": {"method": "r²SCAN+U", "program": "dft", "energy_above_hull_meV_per_atom": 23, "magnetic_order": "antiferromagnetic"}, "run_times": {"this_property": ["HSE06 single point (20 atoms, 18 k-points, spin-polarised): 4.1 min on 16 vCPUs (AMD EPYC).", "HSE06 DFPT permittivity and Born charges with their ground state (20 atoms, 18 k-points, spin-polarised): 9.6 min on 32 vCPUs (Intel Xeon).", "Together these used 6.2 vCPU-hours."]}}